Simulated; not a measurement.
{"formula": "Tl5At3Br2", "space_group": "C2/m", "property": "relaxed structure and formation energy", "method": {"name": "r²SCAN+rVV10", "program": "our DFT code", "known_error": "On compounds with a large volume per atom in our tests, it missed measured formation enthalpies by 0.06 eV per atom and volumes by 1.7% on average."}, "notes": ["A learned potential took the relaxation's first steps, and DFT finished it. No distortion of lower symmetry was looked for, except any that an order of spins or orbitals brings, so the crystal may be unstable against one.", "The values with spin–orbit coupling rest on a further run, with no atom moved. All the others leave it out. In our tests on six compounds, our DFT code and VASP differed by 0.01 eV per atom on average in the coupling's effect on the formation energy.", "The hull is built from a list of measured and predicted phases of these elements, in the same method. Most of those were relaxed by a learned potential and then loosely by DFT, which in a few left the potential's cell as it was.", "A label such as Tl1 counts that element's sites, in the structure's order.", "Our list of phases has no other structure of this formula, so none was compared.", "Nearly all the compounds of At from which the hull is built are copies of like elements' compounds, so a missing competing phase is likelier than usual.", "Spin–orbit coupling, left out unless a result names it, is strong in At. In our r²SCAN tests it raised four astatides' formation energies by 0.2 eV per At atom, lowered KAtF₄'s by as much, and narrowed the astatides' gaps by up to 0.9 eV.", "Astatine has no stable isotope, so this crystal is radioactive.", "Without spin–orbit coupling, the gap in r²SCAN+rVV10 of a halide of Tl or Pb is typically about 10% too narrow.", "With spin–orbit coupling a gap in r²SCAN+rVV10 is usually too narrow, so it needn't be nearer the real one than the gap without."], "values": {"formation_energy_eV_per_atom": -0.704, "energy_above_hull_meV_per_atom": 28, "band_gap_eV": 1.91, "gap_is_direct": true, "least_direct_gap_eV": 1.91, "density_g_per_cm3": 7.47, "volume_Å3_per_atom": 40.29, "magnetic_order": "none", "formation_energy_with_spin_orbit_eV_per_atom": -0.587, "band_gap_with_spin_orbit_eV": 1.25, "least_direct_gap_with_spin_orbit_eV": 1.25, "dimensions_of_bonding": 3, "is_polar": false, "nearest_neighbours_Å": {"Tl–Br": 3.28, "Tl–At": 3.51}, "neighbours": {"Tl1": "4 Br at 3.31 Å and 2 At at 3.53 Å [TlBr₄At₂ octahedron, angles 84 to 96°]", "Tl2": "3 Br (2 at 3.32 and 1 at 3.33 Å) and 3 At (2 at 3.51 and 1 at 3.55 Å) [TlBr₃At₃ octahedron, angles 84 to 99°]", "Tl3": "1 Br at 3.28 Å and 5 At (3 at 3.51 and 2 at 3.53 Å) [TlBrAt₅ octahedron, angles 85 to 95°]", "At1": "6 Tl (4 at 3.51 and 2 at 3.55 Å)", "At2": "6 Tl (3 at 3.51 and 3 at 3.53 Å)", "Br": "6 Tl at 3.28 to 3.33 Å"}, "lowest_mixture_of_other_formulas": [{"formula": "TlAt", "space_group": "Cmcm", "share_of_atoms": 0.6, "formation_energy_eV_per_atom": -0.584, "structure_is_by_analogy": true}, {"formula": "TlBr", "space_group": "Pm-3m", "share_of_atoms": 0.4, "formation_energy_eV_per_atom": -0.954, "structure_is_from": "the Materials Project"}], "energy_above_that_mixture_meV_per_atom": 28}, "structure": {"cell": {"a": 16.176, "b": 4.91, "c": 11.566, "beta": 118.69}, "sites": [["Tl", "2a", 0, 0, 0], ["Tl", "4i", 0.193, 0, 0.8248], ["Tl", "4i", 0.4052, 0, 0.6198], ["At", "2c", 0, 0, 0.5], ["At", "4i", 0.2146, 0, 0.2981], ["Br", "4i", 0.4055, 0, 0.09]], "relaxed_in": "r²SCAN+rVV10", "before_relaxation": {"source": "a guess, made by putting other elements into another crystal's structure, with its cell estimated from like compounds, by learned potentials and a fit to DFT's volumes", "space_group": "C2/m", "cell": {"a": 16.366, "b": 4.932, "c": 12.099, "beta": 119.61}, "sites": [["Tl", "2a", 0, 0, 0], ["Tl", "4i", 0.1961, 0, 0.8278], ["Tl", "4i", 0.4119, 0, 0.6282], ["At", "2c", 0, 0, 0.5], ["At", "4i", 0.2167, 0, 0.2992], ["Br", "4i", 0.4043, 0, 0.0872]]}}, "notes_on_the_results": {"notes": ["Through its 4 Br, Tl1 shares edges with 4 Tl, and corners with 12 Tl (Tl–Br–Tl 89 to 179°). Through its 3 Br, Tl2 shares edges with 3 Tl, and corners with 9 Tl (Tl–Br–Tl 92 to 179°). Through its 1 Br, Tl3 shares corners with 5 Tl (Tl–Br–Tl 89 to 170°). That count leaves out At.", "The formation energy is relative to hcp Tl, solid At₂ (a calculated form, as the solid has never been made) and solid Br₂.", "The relaxed crystal is itself among the listed phases, one built by analogy with a form of Tl₅I₃Br₂.", "No moments survive from a start with parallel spins.", "The band gap is direct, at the zone-boundary point k = (1, 0, −0.5). The valence bands are as high at the zone-boundary point k = (0, 0, 0.5), to within 0.01 eV. Here k is in the reciprocal axes of the conventional cell."]}, "run_times": {"relaxation_and_ground_state": ["The learned potential PET-MAD, first guess at the structure, which DFT may not use (10 atoms): 9 s on 4 vCPUs (AMD EPYC).", "Our DFT code, r²SCAN+rVV10 single point, 2 runs (10 atoms): 25 s (24 k-points) and 83 s (30 k-points, spin-polarised) on 4 vCPUs (Intel Xeon).", "Our DFT code, r²SCAN+rVV10 relaxation, unconverged (10 atoms, 30 k-points, 31 steps): 4.6 min on 16 vCPUs (Intel Xeon).", "Our DFT code, r²SCAN+rVV10 relaxation, 2 runs (10 atoms, 2 steps): 19 s (30 k-points) and 35 s (108 k-points) on 16 vCPUs (Intel Xeon).", "Our DFT code, r²SCAN+rVV10 single point with band energies (10 atoms, 30 k-points, bands at 63 k-points): 19 s on 16 vCPUs (Intel Xeon).", "Our DFT code, r²SCAN+rVV10 single point with band energies (10 atoms, 30 k-points, bands at 21 k-points): 39 s on 4 vCPUs (Intel Xeon).", "Our DFT code, r²SCAN+rVV10+SOC single point with band energies, 2 runs (10 atoms, 24 k-points): 55 s (bands at 7 k-points) and 7.5 min (with a search for the band edges over many further k-points) on 16 vCPUs (Intel Xeon).", "Together these used 4.0 vCPU-hours."]}}